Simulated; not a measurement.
{"formula": "NbW2Ir3", "space_group": "P4/mmm", "property": "relaxed structure and formation energy", "method": {"name": "r²SCAN", "program": "dft", "known_error": "On alloys and other crystals with few anions or none in our tests, it missed measured formation enthalpies by 0.05 eV per atom and volumes by 1.5% on average. Its competing phases and elements may have used any of our builds. Put on one zero, their energies agreed within 0.13 meV per atom in nine of ten, but about one magnetic run in fifty ended in another state."}, "notes": ["A learned potential took the relaxation's first steps, and DFT finished it. No distortion of lower symmetry was looked for, except any that an order of spins or orbitals brings, so the crystal may be unstable against one.", "The values with spin–orbit coupling rest on a further run, with no atom moved. All the others leave it out.", "The hull is built from a list of measured and predicted phases of these elements, in the same method. Most of those were relaxed by a learned potential and then loosely by DFT, which in a few left the potential's cell as it was.", "In our tests the cohesive energies of 22 transition metals missed by 0.4 eV per atom on average, and a compound carries its elements' errors in proportion.", "The states at the Fermi level are averaged over about 0.1 eV.", "A label such as Ir1 counts that element's sites, in the structure's order.", "The formation energy is relative to bcc Nb, bcc W and fcc Ir.", "Our list of phases has no other structure of this formula, so none was compared."], "values": {"formation_energy_eV_per_atom": -0.395, "energy_above_hull_meV_per_atom": 62, "cohesive_energy_eV_per_atom": 7.69, "band_gap_eV": 0.0, "states_at_fermi_level_per_eV_per_atom": 0.53, "unenhanced_sommerfeld_coefficient_mJ_per_K2_per_mol_of_atoms": 1.25, "density_g_per_cm3": 18.89, "volume_Å3_per_atom": 15.2, "magnetic_order": "none", "formation_energy_with_spin_orbit_eV_per_atom": -0.387, "band_gap_with_spin_orbit_eV": 0.0, "states_at_fermi_level_with_spin_orbit_per_eV_per_atom": 0.55, "dimensions_of_bonding": 3, "is_polar": false, "nearest_neighbours_Å": {"W–Ir": 2.72, "Nb–Nb": 2.79}, "neighbours": {"Nb": "4 Nb at 2.79 Å and 8 Ir at 2.84 Å [cuboctahedron]", "W": "8 Ir (4 at 2.72 and 4 at 2.77 Å) and 4 W at 2.79 Å [cuboctahedron]", "Ir1": "8 W at 2.77 Å and 4 Ir at 2.79 Å [cuboctahedron]", "Ir2": "4 W at 2.72 Å, 4 Ir at 2.79 Å and 4 Nb at 2.84 Å [cuboctahedron]"}, "shortest_distances_of_other_pairs_Å": {"Nb–W": 3.91}, "lowest_mixture_of_other_formulas": [{"formula": "NbIr3", "space_group": "P6_3/mmc", "share_of_atoms": 0.667, "formation_energy_eV_per_atom": -0.687, "structure_is_by_analogy": true}, {"formula": "W", "share_of_atoms": 0.333}], "energy_above_that_mixture_meV_per_atom": 62}, "structure": {"cell": {"a": 2.789, "c": 11.722}, "sites": [["Nb", "1a", 0, 0, 0], ["W", "2g", 0, 0, 0.3339], ["Ir", "1d", 0.5, 0.5, 0.5], ["Ir", "2h", 0.5, 0.5, 0.1744]], "relaxed_in": "r²SCAN", "before_relaxation": {"source": "a calculated one from the Alexandria database", "space_group": "P4/mmm", "cell": {"a": 2.801, "c": 11.856}, "sites": [["Nb", "1a", 0, 0, 0], ["W", "2g", 0, 0, 0.3337], ["Ir", "1d", 0.5, 0.5, 0.5], ["Ir", "2h", 0.5, 0.5, 0.1751]]}}, "notes_on_the_results": {"notes": ["The NbIr₃ in the mixture lies 9 meV per atom below a measured form, which is in space group Pm-3m (COD 1538111).", "No lower state came from starting with parallel or opposed spins."]}, "run_times": {"relaxation_and_ground_state": ["The learned potential PET-MAD, first guess at the structure, which DFT may not use (6 atoms): 11 s on 4 vCPUs (AMD EPYC).", "r²SCAN single point, 12 runs: from 7 s (6 atoms, 392 k-points, light settings) to 22 s (12 atoms, 200 k-points, spin-polarised, light settings) on 4 vCPUs (AMD EPYC), summing to 2.6 min.", "r²SCAN relaxation (6 atoms, 392 k-points, 5 steps): 17 s on 4 vCPUs (AMD EPYC).", "r²SCAN relaxation (6 atoms, 972 k-points, 4 steps): 9 s on 16 vCPUs (AMD EPYC).", "r²SCAN single point with band energies (6 atoms, 484 k-points, bands at 241 k-points): 16 s on 4 vCPUs (AMD EPYC).", "r²SCAN single point with density of states (6 atoms, 363 k-points, 2,904-point k-mesh for the density of states): 14 s on 4 vCPUs (AMD EPYC).", "r²SCAN+SOC single point with density of states (6 atoms, 363 k-points, 2,904-point k-mesh for the density of states): 19 s on 16 vCPUs (AMD EPYC).", "Together these used 22 vCPU-minutes."]}}